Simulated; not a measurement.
{"formula": "MgNiAu2", "space_group": "I-4m2", "property": "relaxed structure and formation energy", "method": {"name": "r²SCAN", "program": "our DFT code", "known_error": "On alloys and other crystals with few anions or none in our tests, it missed measured formation enthalpies by 0.05 eV per atom and volumes by 1.5% on average. Its competing phases and elements may have used any of our builds. Put on one zero, their energies agreed within 0.13 meV per atom in nine of ten, but about one magnetic run in fifty ended in another state."}, "notes": ["A learned potential took the relaxation's first steps, and DFT finished it. No distortion of lower symmetry was looked for, except any that an order of spins or orbitals brings, so the crystal may be unstable against one.", "The values with spin–orbit coupling rest on a further run, with no atom moved. All the others leave it out. In our tests on six compounds, our DFT code and VASP differed by 0.01 eV per atom on average in the coupling's effect on the formation energy.", "The hull is built from a list of measured and predicted phases of these elements, in the same method. Most of those were relaxed by a learned potential and then loosely by DFT, which in a few left the potential's cell as it was.", "In our tests the cohesive energies of 22 transition metals missed by 0.4 eV per atom on average, and a compound carries its elements' errors in proportion.", "The states at the Fermi level are averaged over about 0.1 eV.", "A label such as Au1 counts that element's sites, in the structure's order.", "The formation energy is relative to hcp Mg, ferromagnetic fcc Ni and fcc Au."], "structure": {"cell": {"a": 3.903, "c": 8.082}, "sites": [["Mg", "2a", 0, 0, 0], ["Ni", "2c", 0, 0.5, 0.25], ["Au", "2b", 0, 0, 0.5], ["Au", "2d", 0, 0.5, 0.75]], "relaxed_in": "r²SCAN", "before_relaxation": {"source": "a calculated one from the Alexandria database", "space_group": "I-4m2", "cell": {"a": 3.96, "c": 8.138}, "sites": [["Mg", "2a", 0, 0, 0], ["Ni", "2c", 0, 0.5, 0.25], ["Au", "2b", 0, 0, 0.5], ["Au", "2d", 0, 0.5, 0.75]]}}, "values": {"formation_energy_eV_per_atom": -0.27, "energy_above_hull_meV_per_atom": 88, "cohesive_energy_eV_per_atom": 3.57, "band_gap_eV": 0.0, "states_at_fermi_level_per_eV_per_atom": 0.34, "unenhanced_sommerfeld_coefficient_mJ_per_K2_per_mol_of_atoms": 0.81, "density_g_per_cm3": 12.87, "volume_Å3_per_atom": 15.39, "magnetic_order": "none", "formation_energy_with_spin_orbit_eV_per_atom": -0.287, "band_gap_with_spin_orbit_eV": 0.0, "states_at_fermi_level_with_spin_orbit_per_eV_per_atom": 0.36, "dimensions_of_bonding": 3, "is_polar": false, "nearest_neighbours_Å": {"Mg–Au": 2.76, "Ni–Au": 2.76}, "neighbours": {"Mg": "8 Au (4 at 2.76 and 4 at 2.81 Å) and 4 Ni at 2.81 Å [cuboctahedron]", "Ni": "8 Au (4 at 2.76 and 4 at 2.81 Å) and 4 Mg at 2.81 Å [cuboctahedron]", "Au1": "4 Mg at 2.76 Å, 4 Ni at 2.81 Å and 4 Au at 2.81 Å [cuboctahedron]", "Au2": "4 Ni at 2.76 Å, 4 Mg at 2.81 Å and 4 Au at 2.81 Å [cuboctahedron]"}, "shortest_distances_of_other_pairs_Å": {"Mg–Mg": 3.9, "Ni–Ni": 3.9}, "lowest_mixture_of_other_formulas": [{"formula": "Mg2Au3", "space_group": "I4/mmm", "share_of_atoms": 0.417, "formation_energy_eV_per_atom": -0.533, "structure_is_from": "Alexandria"}, {"formula": "MgAu3", "space_group": "Cmcm", "share_of_atoms": 0.333, "formation_energy_eV_per_atom": -0.408, "structure_is_from": "the Materials Project"}, {"formula": "Ni", "share_of_atoms": 0.25}], "energy_above_that_mixture_meV_per_atom": 88}, "notes_on_the_results": {"notes": ["Another structure of this formula, one built by analogy in space group Fm-3m, lies 17 meV per atom above the crystal.", "No lower state came from starting with parallel or opposed spins. The first, coarse run had moments, which died in the relaxation."]}, "run_times": {"relaxation_and_ground_state": ["The learned potential PET-OMat, first guess at the structure, which DFT may not use (4 atoms): 10 s on 4 vCPUs (AMD EPYC).", "Our DFT code, r²SCAN single point, 8 runs: from 8 s (4 atoms, 600 k-points, light settings) to 49 s (8 atoms, 300 k-points, spin-polarised, light settings) on 4 vCPUs (Intel Xeon), summing to 2.9 min.", "Our DFT code, r²SCAN relaxation, 2 runs (4 atoms, 600 k-points, spin-polarised, 5 steps): 28 to 29 s each on 4 vCPUs (Intel Xeon).", "Our DFT code, r²SCAN relaxation (4 atoms, 3,456 k-points, 4 steps): 11 s on 16 vCPUs (Intel Xeon).", "Our DFT code, r²SCAN single point with band energies (4 atoms, 800 k-points, bands at 301 k-points): 24 s on 4 vCPUs (Intel Xeon).", "Our DFT code, r²SCAN single point with density of states (4 atoms, 3,087 k-points): 32 s on 4 vCPUs (Intel Xeon).", "Our DFT code, r²SCAN+SOC single point with density of states (4 atoms, 3,087 k-points): 18 s on 16 vCPUs (Intel Xeon).", "Together these used 27 vCPU-minutes."]}}